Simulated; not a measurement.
{"formula": "Ca2BiCrO6", "space_group": "Cmc2_1", "property": "effective masses", "method": {"name": "r²SCAN+U without spin–orbit coupling or phonons, as the bare bands' conductivity masses, averaged over each edge's carriers at 300 K", "program": "The DFT code and BoltzTraP2 26.3.1"}, "notes": ["A carrier's mass is the harmonic mean over directions.", "The distance to the next band is the least at one k-point, among the states within 0.1 eV of the edge.", "A density-of-states mass is that of one band with both spins which would hold as many carriers.", "The moments are held in their order, which a real crystal may have lost at 300 K. Another order, even of nearly the same energy, can halve or double a heavy mass.", "Values are capped at 50 mₑ. A heavier mass is only rough, and the interpolation's noise can make it far too light.", "These masses can depend strongly on the U, and with the same U two codes differed by a quarter in one of our tests. Real carriers in such a crystal may hop as small polarons, which are left out.", "Coordinates of k are in the reciprocal axes of the conventional cell.", "The remaining notes are on the crystal's structure and ground state.", "r²SCAN+U can choose the wrong magnetic order, or give one to a crystal that really has none."], "caution": "Some of these results are doubtful; see the notes after them.", "structure": {"cell": {"a": 8.881, "b": 11.819, "c": 5.537}, "sites": [["Ca", "8b", 0.1955, 0.105, 0], ["Bi", "4a", 0, 0.4088, 0.0163], ["Cr", "4a", 0, 0.1851, 0.4521], ["O", "4a", 0, 0.0508, 0.3339], ["O", "4a", 0, 0.1827, 0.758], ["O", "8b", 0.1519, 0.4951, 0.7538], ["O", "8b", 0.1526, 0.2484, 0.3246]], "relaxed_in": "r²SCAN+U (U = 1 eV on Cr)", "starting_structure": "a calculated one from the Open Quantum Materials Database"}, "values": {"electron_mass_mₑ": 14, "electron_masses_by_direction_mₑ": {"along c": 8.4, "along b": 15, "along a": 43}, "electron_density_of_states_mass_mₑ": 6.4, "effective_density_of_conduction_states_at_300_K_per_cm3": 4.1e+20, "conduction_bottom_at": "zone-boundary point k = (0, 1, 0)", "distance_to_the_next_conduction_band_of_its_spin_eV": 0.0, "distance_to_the_conduction_bottom_of_the_other_spin_eV": 0.9, "hole_mass_mₑ": 12, "hole_masses_by_direction_mₑ": {"along a": 7.0, "along c": 11, "along b": "over 50"}, "hole_density_of_states_mass_mₑ": 6.2, "effective_density_of_valence_states_at_300_K_per_cm3": 3.9e+20, "valence_top_at": "zone-boundary point k = (0, 1, 0)", "distance_to_the_next_valence_band_of_its_spin_eV": 0.0, "distance_to_the_valence_top_of_the_other_spin_eV": 1.13}, "ground_state": {"method": "r²SCAN+U", "program": "dft", "energy_above_hull_meV_per_atom": 0, "magnetic_order": "ferromagnetic", "kind_of_order_is_decided_in_this_method": false}, "notes_on_the_results": {"notes": ["Holes, whose edge lies at the zone-boundary point k = (0, 1, 0): 7.04 mₑ along a, 11.1 along c and 75 along b, with a harmonic mean of 12.2. Their density-of-states mass, that of one band with both spins which would hold as many carriers as all their valleys do, is 6.21 mₑ. At the edge's own wavevector, the next band of its spin lies 0.13 eV lower. Among the states within 0.1 eV of the edge, that vertical distance falls to zero. The other spin's edge lies about 1.13 eV lower.", "The gap of these bands, 0.73 eV, is well under HSE06's, 2.47, but HSE06 can overstate the gaps of such compounds, so either may be the nearer.", "The remaining notes are on the crystal's structure and ground state.", "The magnetic order is undecided, since the lowest states are too close to rank with confidence.", "The gap depends on the order: in r²SCAN+U and on the same k-points, another state, with opposed spins and no net moment, has a gap that is 0.06 eV wider.", "In our tests on oxides of tetravalent or pentavalent Cr, so narrow a gap in r²SCAN with a U was typically a quarter of HSE06's. So it may be several times too narrow, though the only one that we could set against measurement was too wide."], "on_the_method": {"known_error": "We have no test on magnets or on bands as narrow as its electrons' and holes', whose masses depend strongly on the functional and the U, and whose real carriers often hop as small polarons."}}, "run_times": {"this_property": ["r²SCAN+U single point with band energies, 5 runs (20 atoms, 160 k-points, spin-polarised): from 31 s (bands at 16 k-points) to 2.3 min (bands at 320 k-points) on 16 vCPUs (AMD EPYC), summing to 6.5 min.", "BoltzTraP2, band interpolation and Boltzmann transport (20 atoms, 4 bands, 164 irreducible k-points): 4 s on 4 vCPUs (AMD EPYC).", "Together these used 1.7 vCPU-hours."]}}